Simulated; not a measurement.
{"formula": "CdGa2Se3S", "space_group": "P1", "property": "effective masses", "method": {"name": "r²SCAN+rVV10 without spin–orbit coupling or phonons, as the bare bands' conductivity masses, averaged over each edge's carriers at 300 K", "program": "The DFT code and BoltzTraP2 26.3.1", "known_error": "In our tests against HSE06 with spin–orbit coupling, r²SCAN's mean masses were 8% off for the electrons of 12 semiconductors and 13% off for the holes of nine, which were mostly too light."}, "notes": ["A carrier's mass is the harmonic mean over directions.", "The distance to the next band is the least at one k-point, among the states within 0.1 eV of the edge.", "The remaining notes are on the crystal's structure and ground state.", "The gap in r²SCAN+rVV10 is typically 20 to 30% too narrow, by our tests."], "values": {"electron_mass_mₑ": 0.19, "electron_masses_by_direction_mₑ": {"at 22° from [1−1−1]": 0.17, "at 21° from [110]": 0.18, "at 11° from the normal to the ab plane": 0.25}, "electron_density_of_states_mass_mₑ": 0.19, "effective_density_of_conduction_states_at_300_K_per_cm3": 2.1e+18, "conduction_bottom_at": "Γ", "distance_to_the_next_conduction_band_eV": 1.25, "hole_mass_mₑ": 0.98, "hole_masses_by_direction_mₑ": {"at 7° from [011]": 0.52, "at 13° from [110]": 1.2, "at 14° from [1−11]": 3.0}, "hole_density_of_states_mass_mₑ": 2.1, "effective_density_of_valence_states_at_300_K_per_cm3": 7.8e+19, "valence_top_at": "Γ", "distance_to_the_next_valence_band_eV": 0.0}, "structure": {"cell": {"a": 5.689, "b": 5.741, "c": 6.632, "alpha": 115.45, "beta": 114.57, "gamma": 90.68}, "sites": [["Cd", "1a", 0, 0, 0], ["Ga", "1a", 0.247, 0.7364, 0.4914], ["Ga", "1a", 0.4892, 0.4904, -0.0013], ["Se", "1a", 0.1112, 0.5757, 0.7169], ["Se", "1a", 0.5972, 0.1299, 0.7176], ["Se", "1a", 0.8593, 0.8704, 0.2773], ["S", "1a", 0.3916, 0.3996, 0.2633]], "relaxed_in": "r²SCAN+rVV10", "starting_structure": "a calculated one from the Open Quantum Materials Database"}, "ground_state": {"method": "r²SCAN+rVV10", "program": "dft", "energy_above_hull_meV_per_atom": 3, "magnetic_order": "none"}, "run_times": {"this_property": ["r²SCAN+rVV10 single point with band energies, 5 runs (7 atoms, 4×4×4 k-mesh): from 16 s to 22 s (both of those: bands at 320 k-points) on 16 vCPUs (Intel Xeon), summing to 96 s.", "BoltzTraP2, band interpolation and Boltzmann transport (7 atoms, 4 bands, 707 irreducible k-points): 14 s on 4 vCPUs (AMD EPYC).", "Together these used 27 vCPU-minutes."]}}